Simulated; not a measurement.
{"title": "Selective deposition: the packing of a layer of EtSH [ethanethiol] on bare Mo(110)", "series": [{"series": "Selective deposition: a layer of EtSH [ethanethiol] on each surface", "what_changes": "the surface"}, {"series": "Selective deposition: a layer of each inhibitor on bare Mo(110)", "what_changes": "the inhibitor"}], "layer": "a layer of C₂H₅S from EtSH, held by S–Mo bonds", "equation": "EtSH → C₂H₅S* + ½ H₂", "notation": "A star marks what is bound to the surface.", "method": {"slab": "The slab was cut from the bulk crystal, with 4 atomic layers. The lowest 2 are held at the bulk's places. Its pattern was then repeated in a wider cell. For this record DFT relaxed all but the 44 held atoms of the slab's 88 (Mo₈₈), in a periodic cell of 12.96 by 13.34 Å at 117° (1.54 nm²) that is 25 Å high.", "dft": "Plane-wave PAW DFT, with a cutoff of 510 eV (around which the plane waves fade out), a 2×2 mesh of k-points shifted from Γ by 0.5 and 0.5 of a step, Gaussian smearing of 0.2 eV and a dipole correction. Each gas is one molecule in a box, at the same cutoff. Structures were converged on r²SCAN+rVV10's own forces, nearly always to 0.04 eV/Å, and to 0.1 unless a doubt says otherwise, by our optimiser, in which a learned potential only chooses the next point. Each energy is then a single point with a search for lower electronic states, magnetic ones included. The values in optB88-vdW, rev-vdW-DF2 and RPBE are such single points on r²SCAN+rVV10's structures, and not those methods' own minima or saddles. RPBE has no dispersion term, so can put a state that dispersion binds, as it does a large adsorbed molecule, far too high.", "form": "Its form is the product of a first reaction on the clean face: a reaction in which its S–H bond parts. Our rule on r²SCAN+rVV10's rates picked it as the likeliest to last, of the forms that were calculated. The hydrogen that it leaves on the face is taken to go as H₂, with no barrier calculated. The fragment may well go on to lose more, which this layer leaves out.", "search": "Molecules were added one at a time, from 981 starts in all, which the potential PET-MAD (PET-MAD-S 1.6, learned from r²SCAN without spin), with D3(BJ) added, relaxed and ranked. The molecules could change their sites, and evenly spaced starts were tried too. The best were also annealed from 450 K with a second learned potential. At each listed coverage DFT took a few steps from the best few of each search, and relaxed the lowest. A lower packing may exist.", "lower_forms": "In r²SCAN+rVV10, the search for a molecule's loss from this layer found the cell with 9 molecules 0.15 eV lower. DFT relaxed each such form, in which molecules or protons have moved. The energies below are the lowest forms', but the structures, their other properties and the run times are the first search's."}, "known_errors": ["This method's transition states missed our check against measurements: r²SCAN+rVV10 put 18 of 19, mostly of small molecules on silicon and metals, lower against the gas than experiments do, and was off by 0.38 eV on average (76% of their mean size, or 3.7 decades in a rate at 250 °C), and rev-vdW-DF2 by 0.30 eV (59%). A second check judged r²SCAN+rVV10's mean errors by pass marks that we fixed beforehand. Its measurements are mostly of small molecules, and its desorptions mostly of weakly bound ones, near 200 K. The 55 free-energy barriers to desorption from metals were 22% off, mostly too high, which passes, but is no better than guessing one value for all (rev-vdW-DF2 was 30% off, mostly too low, and misses). Without Au and Ag r²SCAN+rVV10's error is 32%, which would miss. The 31 on bare oxides and graphite were 18% off, which passes (rev-vdW-DF2 was 29% off, and misses). The 20 prefactors of desorption were 1.5 decades off, mostly too high, which only just passes, but is no better than guessing one value for all. The 16 free-energy barriers to a first reaction on metals were 26% off, mostly too low, which misses (rev-vdW-DF2 was 26% off, mostly too low, and misses). The 14 free-energy barriers to a layer's decomposition on metals were 51% off, mostly too high, which misses, and is no better than guessing one value for all (rev-vdW-DF2 was 50% off, and misses). The worst was four times too high, in a perfect layer that left its fragments no free site, and 3 more layers gave no value. The 10 chances that a precursor reacts at a collision were 4.2 decades off, too high in 8, which misses, and is no better than guessing one value for all (rev-vdW-DF2 was 4.0 decades off, too high in 8, and misses). About half of those references are our estimates from the dose that saturates a face, whereas the calculation is for its best site. The 12 chances that H₂ or CH₄ reacts at a collision with a metal were 1.6 decades off, too high in 12, which passes (rev-vdW-DF2 was 1.0 decades off, too high in 10, and passes). The 43 full layers' densities were 27% off, which misses. On metals the outcome was right for 42 of 43 molecules that react on heating, and 18 of 27 that leave whole, which misses. Another 5 of its slowest cases hadn't ended. No rate was checked for a precursor of Mo, Ru or Hf, on a native oxide, or for any precursor on a layer.", "Of 30 random early layers that were searched again, twice as hard and from another seed, 28 (nine on conductors) were compared in r²SCAN+rVV10, as the other two had since been given another form. The full layer's count changed in 10 (36%), by one molecule in seven and by two in three, so its density is rough. At the same coverage the mean energy of adding moved by 0.05 eV on average (4% of its mean size), either way. The first molecule's moved by over 0.1 eV in five, and by 0.69 eV (32%) at most.", "Every molecule takes one form, that of the first on the clean face, and counts only if it lies about as close to the face as that. Later reactions, such as further bonds to the face or cross-links, are left out, as are the barriers to adding each molecule. The cell holds a whole number of molecules, so the density comes in steps of 0.65 per nm². A real layer has disorder and gaps that so small a cell can't show.", "Energies are electronic ones, extrapolated to no smearing, with no zero-point, thermal or entropy terms and no spin–orbit coupling. They hold for this slab and coverage, and the slab's size wasn't varied for this case.", "These are calculated steps on ideal slabs, and no forecast of whether or where a film grows, even where the methods agree. A rule that we built on such steps called 22 of 50 published cases of selective deposition rightly (44%), where always saying “no selectivity” gets 25."], "coverages": {"about": "An energy of adding is the equation's, for each molecule that was added since the row before, and is negative where that is favourable. Heights are those of each molecule's top atom above the clean face's four highest heavy atoms. The hidden share and the widest opening (a circle's diameter) are of the molecules' van der Waals spheres, seen from straight above. The spacing is the mean distance to the nearest molecule's foot. Charges are Bader's, for each molecule's largest fragment. All but the energies are r²SCAN+rVV10's.", "in_order": [{"molecules": 0, "per_nm2": 0.0, "dipole_e_Å": 0.1, "work_function_eV": 4.76}, {"molecules": 1, "per_nm2": 0.7, "energy_of_adding_eV": {"r²SCAN+rVV10": -2.87, "rev-vdW-DF2": -2.68, "optB88-vdW": -2.63, "RPBE": -1.88}, "bonds_to_the_face": {"S–Mo": {"for_each_molecule": 3.0, "mean_Å": 2.43}}, "heights_Å": [5.0], "spacing_Å": 13.0, "hidden_share": 0.12, "widest_opening_Å": 10.2, "charge_e": -0.58, "dipole_e_Å": 0.57, "work_function_eV": 4.21}, {"molecules": 2, "per_nm2": 1.3, "bonds_to_the_face": {"S–Mo": {"for_each_molecule": 3.0, "mean_Å": 2.43}}, "heights_Å": [5.0, 5.0], "spacing_Å": 5.9, "hidden_share": 0.25, "widest_opening_Å": 7.9, "charge_e": -0.6, "dipole_e_Å": 0.93, "work_function_eV": 3.77}, {"molecules": 4, "per_nm2": 2.6, "bonds_to_the_face": {"S–Mo": {"for_each_molecule": 3.0, "mean_Å": 2.43}}, "heights_Å": [4.9, 4.9, 4.9, 5.0], "spacing_Å": 5.1, "hidden_share": 0.51, "widest_opening_Å": 4.4, "charge_e": -0.64, "dipole_e_Å": 1.5, "work_function_eV": 3.09}, {"molecules": 5, "per_nm2": 3.3, "bonds_to_the_face": {"S–Mo": {"for_each_molecule": 3.0, "mean_Å": 2.44}}, "heights_Å": [4.9, 4.9, 4.9, 4.9, 4.9], "spacing_Å": 4.5, "hidden_share": 0.63, "widest_opening_Å": 3.4, "charge_e": -0.65, "dipole_e_Å": 1.64, "work_function_eV": 2.91}, {"molecules": 7, "per_nm2": 4.6, "bonds_to_the_face": {"S–Mo": {"for_each_molecule": 3.3, "mean_Å": 2.49}}, "heights_Å": [4.9, 4.9, 4.9, 5.0, 5.0, 5.0, 5.1], "spacing_Å": 4.2, "hidden_share": 0.87, "widest_opening_Å": 1.8, "charge_e": -0.67, "dipole_e_Å": 1.96, "work_function_eV": 2.54}, {"molecules": 8, "per_nm2": 5.2, "bonds_to_the_face": {"S–Mo": {"for_each_molecule": 3.1, "mean_Å": 2.48}}, "heights_Å": [4.8, 5.0, 5.0, 5.2, 5.2, 5.5, 5.5, 5.5], "spacing_Å": 3.9, "hidden_share": 0.93, "widest_opening_Å": 0.9, "charge_e": -0.64, "dipole_e_Å": 1.95, "work_function_eV": 2.54}, {"molecules": 9, "per_nm2": 5.9, "is": "the full layer", "bonds_to_the_face": {"S–Mo": {"for_each_molecule": 3.0, "mean_Å": 2.49}}, "heights_Å": [5.1, 5.3, 5.3, 5.5, 5.5, 5.5, 5.5, 5.6, 5.6], "spacing_Å": 3.7, "hidden_share": 0.97, "widest_opening_Å": 0.5, "charge_e": -0.62, "dipole_e_Å": 1.9, "work_function_eV": 2.6}, {"molecules": 10, "per_nm2": 6.5, "is": "one more than the full layer", "energy_of_adding": "In r²SCAN+rVV10 it's -0.84 eV between the first search's packings, and -0.69 between the lowest forms found. What lowered one of the two cells may lower the other too, so it probably lies between those.", "bonds_to_the_face": {"S–Mo": {"for_each_molecule": 3.0, "mean_Å": 2.5}}, "heights_Å": [5.2, 5.3, 5.4, 5.4, 5.4, 5.5, 5.5, 5.6, 5.6, 5.6], "spacing_Å": 3.4, "hidden_share": 0.99, "widest_opening_Å": 0.3, "charge_e": -0.6, "dipole_e_Å": 1.97, "work_function_eV": 2.52}]}, "full_layer": {"criterion": "By our own criterion the layer is full once further molecules would each gain over 2.0 eV less than the first, on average. That is, roughly and within bounds of our own, how much more weakly a molecule could bind and still be taken up and stay at 200 °C.", "molecules": 9, "per_nm2": 5.9, "count_by_each_method_among_the_listed_coverages": {"r²SCAN+rVV10": 9, "rev-vdW-DF2": 10, "optB88-vdW": 10, "RPBE": 9}}, "values": [{"quantity": "the energy of adding the first molecule", "eV": {"r²SCAN+rVV10": -2.87, "rev-vdW-DF2": -2.68, "optB88-vdW": -2.63, "RPBE": -1.88}, "agreement": "The slab's 3 methods with dispersion agree on the sign, and span 0.24 eV, or 8% of r²SCAN+rVV10's value. RPBE, without dispersion, has the same sign as r²SCAN+rVV10."}, {"quantity": "the mean energy of adding a molecule, up to the full layer", "eV": {"r²SCAN+rVV10": -2.58, "rev-vdW-DF2": -2.39, "optB88-vdW": -2.39, "RPBE": -1.33}, "agreement": "The slab's 3 methods with dispersion agree on the sign, and span 0.19 eV, or 7% of r²SCAN+rVV10's value. RPBE, without dispersion, has the same sign as r²SCAN+rVV10."}], "notes": ["On a 3×3 mesh of k-points, r²SCAN+rVV10 moves the first molecule's energy by +0.01 eV (0%).", "On a 3×3 mesh of k-points, r²SCAN+rVV10 moves the full layer's mean energy by +0.00 eV (0%)."], "structure": {"about": "The full layer as r²SCAN+rVV10 relaxed it, in Å, without the hydrogens on carbon. The vacuum lies along +z.", "cell_in_the_plane": [[12.96, 0.0], [-6.1, 11.86]], "molecules": ["C -0.28 5.78 17.34; C -0.68 6.24 15.95; S -0.44 4.85 14.75", "C -2.37 9.24 17.24; C -1.59 9.64 16.01; S -2.33 8.98 14.43", "C 2.94 1.05 16.67; C 1.85 1.96 16.17; S 1.57 1.68 14.35", "C 5.44 3.89 16.87; C 4.44 4.80 16.20; S 4.33 4.43 14.39", "C 2.53 8.03 17.23; C 3.23 8.41 15.95; S 2.53 7.50 14.47", "C 6.96 -0.19 17.25; C 7.49 0.67 16.13; S 6.79 0.25 14.45", "C 10.61 2.55 16.81; C 9.60 3.47 16.17; S 9.42 3.11 14.35", "C 7.56 7.28 17.38; C 7.37 7.80 15.97; S 7.51 6.40 14.76", "C 5.37 10.74 17.28; C 6.23 11.21 16.12; S 5.65 10.60 14.45"], "atoms_of_the_face_that_they_are_bonded_to": "Mo 6.16 6.48 12.68; Mo 4.20 11.32 12.61; Mo 3.81 8.62 12.62; Mo 3.44 5.94 12.75; Mo 8.01 1.62 12.74; Mo 1.53 10.78 12.60; Mo 1.13 8.08 12.58; Mo 0.73 5.41 12.65; Mo 5.72 3.77 12.56; Mo 5.34 1.06 12.60; Mo -1.14 10.24 12.63; Mo -1.55 7.53 12.61; Mo -1.87 4.84 12.72; Mo 3.00 3.17 12.75; Mo 2.70 0.51 12.57; Mo -3.81 9.69 12.59; Mo 8.74 7.00 12.68; Mo 8.39 4.31 12.57; Mo 0.35 2.68 12.55; Mo 0.03 0.01 12.72; Mo 6.47 9.17 12.61; Mo 10.68 2.12 12.56"}, "run_times": ["search for a layer's packing with the learned potential PET-MAD and D3(BJ), 13 runs (96 to 192 atoms): 225 to 947 s each on 32 vCPUs (AMD EPYC).", "r²SCAN+rVV10 relaxation, with the learned potential PET-MAD choosing the steps, 3 runs (88 to 152 atoms): 90 to 803 s each on 16 vCPUs (AMD EPYC).", "r²SCAN+rVV10 single point, with a search for lower electronic states, 15 runs (88 to 192 atoms): 691 to 1,553 s each on 16 vCPUs (AMD EPYC).", "anneals by molecular dynamics, and relaxations with a learned potential, and not DFT, 11 runs (96 to 192 atoms): 100 to 226 s each on one shared H100.", "r²SCAN+rVV10 start of a relaxation, with the learned potential PET-MAD choosing the steps, 55 runs (96 to 192 atoms): 165 to 560 s each on 16 vCPUs (AMD EPYC, Intel Xeon).", "r²SCAN+rVV10 relaxation of a molecule in the DFT code, with the learned potential PET-MAD choosing the steps, 2 runs (2 to 9 atoms): 13 to 22 s each on 8 vCPUs (AMD EPYC).", "r²SCAN+rVV10 single point of a molecule in the DFT code, with a search for lower electronic states, 2 runs (2 to 9 atoms): 14 to 33 s each on 8 vCPUs (AMD EPYC).", "search for a layer's weakest molecule with the learned potential PET-MAD and D3(BJ) (160 atoms): 96 s on 16 vCPUs (Intel Xeon).", "rev-vdW-DF2 single point, with a search for lower electronic states, 9 runs (88 to 168 atoms): 404 to 592 s each on 16 vCPUs (AMD EPYC).", "optB88-vdW single point, with a search for lower electronic states, 9 runs (88 to 168 atoms): 385 to 724 s each on 16 vCPUs (AMD EPYC).", "RPBE single point, with a search for lower electronic states, 9 runs (88 to 168 atoms): 443 to 677 s each on 16 vCPUs (AMD EPYC, Intel Xeon).", "rev-vdW-DF2 single point of a molecule in the DFT code, with a search for lower electronic states, 2 runs (2 to 9 atoms): 14 to 22 s each on 8 vCPUs (AMD EPYC).", "optB88-vdW single point of a molecule in the DFT code, with a search for lower electronic states, 2 runs (2 to 9 atoms): 14 to 24 s each on 8 vCPUs (AMD EPYC).", "RPBE single point of a molecule in the DFT code, with a search for lower electronic states, 2 runs (2 to 9 atoms): 7 to 13 s each on 8 vCPUs (AMD EPYC).", "r²SCAN+rVV10 single point, with a search for lower electronic states, 2 runs (96 to 160 atoms): 697 to 795 s each on 32 vCPUs (AMD EPYC)."]}